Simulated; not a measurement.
{"formula": "Rb2IF5", "space_group": "P-1", "property": "orbital make-up of the electronic states", "method": {"name": "r²SCAN, with Löwdin's projections of the states", "program": "our DFT code", "known_error": "In our tests on 61 crystals, our DFT code and VASP agreed within 0.05 eV on a centre and 1 point on a share nine times in ten, but another choice of orbitals often changes a share by 10 to 60% of itself, and typically moves a centre by 0.1 eV, or by 0.3 for an early metal's d and 0.7 for a metal's p."}, "notes": ["Our DFT code projects the states on free atoms' orbitals, made orthogonal by Löwdin's method, and our own script averages over energy, so counts and shares are approximate.", "A shell's centre is the mean energy of the middle 80% of its filled states, over all its element's atoms, and its marks are the means around their 10% and 90% points. Its count includes its share of the bonds, so a formally empty shell has one too.", "What a shell has below the lowest energy that is counted, as in the 2s bands of N, O and F, is left out, so its count can be short.", "Energies are from the valence-band top, and states are counted down to −12 eV, or −17 for Rb 4p. A shell may have gaps between its marks, so its centre is a mean and needn't be a level. Weight in a distant band can pull a mark far out, and the centre too.", "The shares of the highest filled and the lowest empty state are means over any states that are degenerate with them. Those within 0.3 eV can differ, since a flatter band nearby can outweigh that state.", "The rest of the states lies in shells that aren't named, such as most elements' outer s, or in no orbital, as between the atoms. Most metals' empty p shells aren't projected on, so their neighbours' counts and shares take in part of that weight.", "These states are calculated without spin–orbit coupling, which would split I 5p and Rb 4p.", "The remaining notes are on the crystal's structure and ground state.", "The gap of a halide in r²SCAN is typically 25 to 35% too narrow, by our tests."], "values": {"filled_shells": {"Rb 4p": {"electrons_per_atom": 6.0, "centre_eV": -8.2, "lower_mark_eV": -8.4, "upper_mark_eV": -7.9}, "I 5p": {"electrons_per_atom": 3.0, "centre_eV": -3.22, "lower_mark_eV": -6.4, "upper_mark_eV": -0.1}, "F 2p": {"electrons_per_atom": 5.6, "centre_eV": -2.98, "lower_mark_eV": -5.5, "upper_mark_eV": -0.4}}, "shares_within_0.3_eV_of_the_valence_band_top_percent": {"I 5p": 60, "F 2p": 39, "the rest": 1}, "shares_within_0.3_eV_of_the_conduction_band_bottom_percent": {"I 5p": 62, "F 2p": 27, "the rest": 11}, "shares_of_the_highest_filled_state_percent": {"I 5p": 61, "F 2p": 38, "the rest": 1}, "shares_of_the_lowest_empty_state_percent": {"I 5p": 61, "F 2p": 27, "the rest": 12}}, "structure": {"cell": {"a": 4.013, "b": 6.881, "c": 6.907, "alpha": 108.09, "beta": 92.04, "gamma": 101.15}, "sites": [["Rb", "2i", 0.4485, 0.3243, 0.6463], ["I", "1a", 0, 0, 0], ["F", "1g", 0, 0.5, 0.5], ["F", "2i", 0.1836, 0.9789, 0.2717], ["F", "2i", 0.3168, 0.2821, 0.0446]], "relaxed_in": "r²SCAN", "starting_structure": "a calculated one from the Alexandria database"}, "ground_state": {"method": "r²SCAN", "program": "our DFT code", "energy_above_hull_meV_per_atom": 67, "magnetic_order": "none"}, "notes_on_the_results": {"notes": ["The highest energy at which Rb 4p holds most of the states is −7.90 eV, and the next band begins 1.35 eV above that."]}, "run_times": {"this_property": ["Our DFT code, r²SCAN single point with density of states (8 atoms, 112 k-points, 1,134-point k-mesh for the density of states): 41 s on 16 vCPUs (Intel Xeon)."]}}